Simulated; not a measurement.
{"formula": "Ba2CaTeO6", "space_group": "Fm-3m", "property": "effective masses", "method": {"name": "r²SCAN without spin–orbit coupling or phonons, as the bare bands' conductivity masses, averaged over each edge's carriers at 300 K", "program": "The DFT code and BoltzTraP2 26.3.1", "known_error": "In our tests against HSE06 with spin–orbit coupling, r²SCAN's mean masses were 8% off for the electrons of 12 semiconductors and 13% off for the holes of nine, which were mostly too light."}, "notes": ["The distance to the next band is the least at one k-point, among the states within 0.1 eV of the edge.", "The remaining notes are on the crystal's structure and ground state.", "The gap in r²SCAN is typically 20 to 30% too narrow, by our tests."], "structure": {"cell": {"a": 8.41}, "sites": [["Ba", "8c", 0.25, 0.25, 0.25], ["Ca", "4a", 0, 0, 0], ["Te", "4b", 0.5, 0.5, 0.5], ["O", "24e", 0.2705, 0, 0]], "relaxed_in": "r²SCAN", "starting_structure": "a calculated one from the Open Quantum Materials Database"}, "values": {"electron_mass_mₑ": 0.5, "electron_density_of_states_mass_mₑ": 0.49, "effective_density_of_conduction_states_at_300_K_per_cm3": 8.5e+18, "conduction_bottom_at": "Γ", "distance_to_the_next_conduction_band_eV": 1.16, "hole_mass_mₑ": 2.5, "hole_density_of_states_mass_mₑ": 7.9, "effective_density_of_valence_states_at_300_K_per_cm3": 5.5e+20, "valence_top_at": "Γ", "distance_to_the_next_valence_band_eV": 0.0}, "ground_state": {"method": "r²SCAN", "program": "dft", "energy_above_hull_meV_per_atom": 0, "magnetic_order": "none"}, "notes_on_the_results": {"notes": ["Three bands meet at the valence top.", "The remaining notes are on the crystal's structure and ground state.", "The crystal's relaxation began in space group C2/m with 10 atoms in the primitive cell, and ended within 0.03 Å of the higher symmetry of space group Fm-3m."]}, "run_times": {"this_property": ["r²SCAN single point with band energies (10 atoms, 4×4×4 k-mesh, bands at 100 k-points): 12 s on 4 vCPUs (AMD EPYC).", "r²SCAN single point with band energies, 4 runs (10 atoms, 4×4×4 k-mesh): from 8 s (bands at 258 k-points) to 12 s (bands at 320 k-points) on 16 vCPUs (AMD EPYC), summing to 43 s.", "BoltzTraP2, band interpolation and Boltzmann transport (10 atoms, 4 bands, 616 irreducible k-points): 10 s on 4 vCPUs (AMD EPYC).", "Together these used 13 vCPU-minutes."]}}